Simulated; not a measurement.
{"formula": "ZnP2N4", "space_group": "R-3", "property": "surface energy and band edges", "of": {"face": "(1 1 -2 0)", "termination": "ZnP2, with 6 N at 0.46 Å beneath it as cut"}, "method": {"name": "r²SCAN on a slab, with HSE06 for the band edges that are marked so", "program": "dft", "known_error": "In our tests on ten faces, ionisation energies were on average 0.4 eV off in HSE06 and 0.8 in r²SCAN, and up to 1.1 and 1.7 too low (MgO), and seven faces' affinities 0.3 and 0.4 eV off on average, and up to 0.9 and 1.2; the surface energy is untested."}, "notes": ["The band edges are the crystal's own, and leave out the face's states in the gap.", "The cut breaks 6.0 P–N (1.63 to 1.64 Å) and 3.0 Zn–N (1.97 Å) bonds per nm², for the two new faces together.", "The slab is bare and stoichiometric. A learned potential (PET-OMat) chose its cut and starting positions, from which r²SCAN relaxed it, with its middle held. A reconstruction may have been missed.", "The remaining notes are on the crystal's structure and ground state.", "The gap in r²SCAN is typically 20 to 30% too narrow, by our tests."], "caution": "Some of these results are doubtful; see the notes after them.", "structure": {"cell": {"a": 13.271, "c": 8.724}, "sites": [["Zn", "18f", 0.0179, 0.2123, 0.2548], ["P", "18f", 0.004, 0.2024, 0.9173], ["P", "18f", 0.0223, 0.2147, 0.584], ["N", "18f", 0.0031, 0.6509, 0.7524], ["N", "18f", 0.0613, 0.194, 0.7537], ["N", "18f", 0.0886, 0.2122, 0.0568], ["N", "18f", 0.1069, 0.2172, 0.4462]], "relaxed_in": "r²SCAN", "starting_structure": "a guess, made by putting other elements into another crystal's structure, and relaxing or resizing it with learned potentials", "slab": {"atoms": 126, "thickness_A": 19.9, "surface_cell": {"a": 8.2, "b": 8.72, "gamma": 69.2}}}, "values": {"surface_energy_J_per_m2": 1.94, "ionisation_energy_eV": 6.51, "electron_affinity_eV": 1.53, "ionisation_energy_hse06_eV": 7.13, "electron_affinity_hse06_eV": 1.21, "gap_at_face_eV": 2.23, "filled_surface_states_above_valence_top_eV": 0.92, "empty_surface_states_below_conduction_bottom_eV": 1.82, "tensile_surface_stress_averaged_over_directions_N_per_m": 0.3, "outer_atoms_move_out_from_slab_middle_A": {"P": {"least": -0.47, "greatest": 0.19}, "Zn": -0.59}}, "ground_state": {"method": "r²SCAN", "program": "dft", "energy_above_hull_meV_per_atom": 0, "magnetic_order": "none"}, "notes_on_the_results": {"notes": ["Relaxing forms new N–N bonds of 1.54 Å.", "The face's states suggest that broken P–N bonds are left dangling, and a face that rebonds can have a far lower energy and other band edges.", "The surface stress isn't converged with thickness: a thinner slab gives 0.6 N/m."]}, "run_times": {"this_property": ["The learned potential PET-OMat, first guess at the structure, which DFT may not use (42 atoms): 11 s on 4 vCPUs (Intel Xeon).", "The learned potential PET-OMat, screening and relaxations of candidate slabs, 4 runs: from 4.2 min (at most 128 atoms, 1 face) to 14 min (at most 200 atoms, 5 faces) on 16 vCPUs (AMD EPYC), summing to 37 min.", "r²SCAN relaxation in a fixed cell, 10 runs (cell with vacuum): from 27 s (84 atoms, 4 k-points, 8 steps) to 8.4 min (126 atoms, 25 k-points, 7 steps) on 16 vCPUs, summing to 29 min.", "r²SCAN single point, 14 runs: from 12 s (84 atoms, 4 k-points, cell with vacuum) to 6.8 min (210 atoms, 36 k-points, cell with vacuum) on 16 vCPUs, summing to 30 min.", "r²SCAN single point, 2 runs (42 atoms, 36 k-points): 78 to 85 s each on 4 vCPUs (Intel Xeon).", "r²SCAN single point with band energies, 4 runs (cell with vacuum): from 2.7 min (126 atoms, 9 k-points, bands at 20 k-points) to 7.7 min (210 atoms, 36 k-points, bands at 14 k-points) on 16 vCPUs, summing to 20 min.", "r²SCAN single point with band energies (42 atoms, 3×3×3 k-mesh, bands at 1 k-point): 28 s on 4 vCPUs (Intel Xeon).", "HSE06 single point with band energies (42 atoms, 3×3×3 k-mesh, bands at 4 k-points): 32 s on 16 vCPUs (AMD EPYC).", "HSE06 single point, 4 runs (cell with vacuum): from 87 s (84 atoms, 4 k-points) to 10 min (126 atoms, 9 k-points) on 16 vCPUs, summing to 16 min.", "Together these used 35 vCPU-hours.", "These runs were for 4 cuts of its faces together."]}}